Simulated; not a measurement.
{"subject": "A step of wet etching: the Ge–O bond of Ge(OH)₃–OGe(OH)₃, attacked in water by F⁻, with 3 further water molecules", "context": "The cluster is a free molecule that stands for one site of GeO₂, with no lattice to hold it. The etchant is met in ammonium fluoride and buffered HF. Clusters and etchants are crossed systematically, so this needn't be a workable etch, and one step's rate isn't a film's etch rate.", "cluster_smiles": "[OH][Ge]([OH])([OH])[O:2][Ge:1]([OH])([OH])[OH]", "etchant_smiles": "[F-:3]", "numbered_atoms": "1 is the centre, 2 leaves it, and 3 or an atom like it attacks. Protons on N, O, S and halogens are free to move, so the names are of the starting forms.", "total_charge": -1, "method": {"search": "A learned potential (OrbMol-v2), with a correction for the solvent that we fitted to DFT, searched at random for the complexes, intermediates and saddles, with protons passing directly or by way of the other molecules. It kept only paths on which the named etchant breaks the named bond, though a water may bind the centre too, and which leave the cluster's other bonds whole. So an attack by another of the molecules, on another bond or on a capping group may be faster. Most of that search ran on a quicker network that we taught to copy the potential, which then refined the lowest. All structures are closed shells, so no path by way of radicals, or of the solid's own electrons and holes, was searched.", "structures_and_vibrations": "B3LYP-D4 in PySCF, in a C-PCM continuum of water with SMD's radii (but at least 2 Å for metals), then converged the lowest candidates, followed each saddle downhill to both its ends by relaxations in short steps, and gave the vibrations, by differences of its forces. Its basis is def2-SVP on H to F, and def2-TZVP on heavier atoms without the main groups' f functions, with diffuse functions on N, chalcogens and halogens. Every structure, vibration and energy here is from DFT or beyond. ", "energies": "Final energies are single points by PySCF, in the def2-TZVPD basis with density fitting, in SMD's continuum of water at 25 °C, with SMD18's radii for Br and I and at least 2 Å for each metal. Elements past Kr have def2's scalar-relativistic core potentials, and there is no other relativity, no spin–orbit coupling and no counterpoise correction. The second continuum is C-PCM, with 1.2 times the van der Waals radii (1.32 Å for H, and at least 2.4 Å for metals) and no surface tensions. The values in a vacuum are on the same structures. There most ions with two or more negative charges don't bind their last electrons, which only the basis holds in. CCSD(T) is a composite estimate of its basis limit in a vacuum, with ωB97M-V's solvation energy added: Hartree–Fock in quadruple zeta, MP2's correlation extrapolated from triple and quadruple zeta (both by PySCF), and Psi4's DLPNO-CCSD(T) less its local MP2 in triple zeta, with its normal cut-offs, but for a tight one on pairs and looser ones on triples. The bases are jun-cc-pV(n+d)Z for H, B to F and Al to Cl, cc-pwCVnZ for the d block, and aug-cc-pwCVnZ less its highest diffuse shell for the heavier p block, with core potentials from Cu on. The d block's outer cores and the heavier p block's d shells are correlated, and other cores are frozen. On 14 small reactions of ours, the local approximation was 0.014 eV (0.6% of their mean size) from canonical CCSD(T) on average, and at most 0.04 eV (3%), and bound every complex a little too weakly.", "charges_and_bond_orders": "Charges, Wiberg's bond orders (both in intrinsic atomic orbitals) and frontier levels are ωB97M-V's in SMD. Atoms are numbered by their lines in that point's own structure, and angles are in degrees.", "free_energies": "A free energy adds to each method's energy the zero-point and thermal terms of a rigid rotor and harmonic oscillator, with Grimme's free-rotor entropy for soft modes, at 1 mol/L. Each state is the lowest arrangement that was found for it, with no symmetry number or entropy of conformers, so values are for one bond. Changes of conformer and of hydrogen bonds, the moves of protons away from an intermediate's centre or within the reactants' and products' complexes, and a metal's uptake of water are all taken to be fast.", "barriers_and_rates": "The barrier is the largest rise in free energy along the path, from the separate reactants, their complex, or any intermediate that is reached before that rise's top. B3LYP-D4, with estimated thermal terms, judges which minima off the path are so reached. But where such a minimum seemed deep enough to raise the barrier, and its way in lay within about 30 kJ/mol of that top, ωB97M-V at 25 °C settles it for all methods. Every method's barrier is along the path that is lowest by ωB97M-V, which needn't be its own lowest. Rates are Eyring's, with no tunnelling or recrossing. The continuum is that of pure water at 25 °C at every temperature, which is a rough stand-in for a hot or concentrated bath, and its own entropy is counted in the energy. Bringing molecules together costs a gas's entropy here, so a barrier from the separate reactants probably grows too fast with temperature, by roughly 15 kJ/mol in 100 K, and these rates give no reliable activation energy."}, "known_errors": "These calculations missed their check against measurements, in every method. On 31 measured rates of molecules in water, ωB97M-V's barriers are 13 kJ/mol (17%) off on average, which is over a hundredfold in rate. It orders 49 of 53 clearly different pairs of molecules' rates rightly, but its differences are about as far off as the measured ones are large. Against 19 etch rates of Si, Ge and their compounds, each taken as one site's barrier, it's 27 kJ/mol (30%) off, and orders only 16 of 21 clear pairs rightly, so it doesn't predict selectivities. Its 22 activation energies are 30 kJ/mol (51%) too low on average. No molecule tested an oxidation, fluoride's attack on Si, or any bond of Si or Ge but Si–O, and nothing tested HfO₂, ZrO₂, a low-k film or any III–V compound but AlN. In our own tests, three new searches in place of the one, with an earlier and less thorough way of following them up, moved 102 barriers by 4 kJ/mol (6%) on average, 13 of them by over 10, and by at most 26. Converging and vibrating the structures again in a triple-zeta basis on every atom moved 21 smaller cases' barriers by 1.2 kJ/mol (1.4%) on average, and by at most 4. The forces leave out the grid's response. Adding it, on a finer grid, moved 34 structures' free energies by 0.3 kJ/mol on average (0.4% of a typical barrier), and by at most 3.", "separate_reactants": {"about": "The zero of every level is the cluster alone at 1 mol/L, and the etchant together with its waters at 1 mol/L, each in the continuum.", "cluster": {"centre": "Ge6", "centre's_charge": 1.8, "centre's_neighbours": [{"atoms": "Ge6–O5", "group": "O(Ge), which leaves", "length_ang": 1.78, "bond_order": 0.73, "charge": -0.94, "hydrogen_bonds_accepted": 0}, {"atoms": "Ge6–O7", "group": "OH", "length_ang": 1.769, "bond_order": 0.79, "charge": -0.87, "hydrogen_bonds_accepted": 0, "angle_from_the_leaving_atom": 110}, {"atoms": "Ge6–O8", "group": "OH", "length_ang": 1.774, "bond_order": 0.78, "charge": -0.88, "hydrogen_bonds_accepted": 0, "angle_from_the_leaving_atom": 110}, {"atoms": "Ge6–O9", "group": "OH", "length_ang": 1.768, "bond_order": 0.79, "charge": -0.87, "hydrogen_bonds_accepted": 0, "angle_from_the_leaving_atom": 111}], "highest_filled_eV": -11.494, "lowest_empty_eV": 0.254}, "etchant_with_its_waters": {"molecules": "F⁻ + 3 H₂O", "highest_filled_eV": -11.043, "imaginary_modes_counted_as_real_per_cm": ["44i"]}}, "mechanism": "associative: the centre takes a new group, and the bond breaks afterwards", "lowest_path_found": [{"point": "the reactants' complex", "molecules": "Ge₂H₆O₇ + F⁻ + 3 H₂O", "free_energy_at_25_C_kJ_per_mol": {"ωB97M-V": 1.6, "PBE0-D3(BJ)": -5.2, "r²SCAN-D4": -12.2, "LC-ωPBE-D3(BJ)": 5.8, "ωB97M-V in C-PCM": -10.8}, "energy_without_thermal_terms_by_ωB97M-V_kJ_per_mol": -86.7, "centre": "Ge6", "centre's_charge": 1.76, "centre's_neighbours": [{"atoms": "Ge6–O5", "group": "O(Ge), which leaves", "length_ang": 1.787, "bond_order": 0.72, "charge": -0.95, "hydrogen_bonds_accepted": 0}, {"atoms": "Ge6–O7", "group": "OH", "length_ang": 1.782, "bond_order": 0.75, "charge": -0.87, "hydrogen_bonds_accepted": 1, "angle_from_the_leaving_atom": 109}, {"atoms": "Ge6–O8", "group": "OH", "length_ang": 1.761, "bond_order": 0.82, "charge": -0.89, "hydrogen_bonds_accepted": 0, "angle_from_the_leaving_atom": 111}, {"atoms": "Ge6–O9", "group": "OH", "length_ang": 1.766, "bond_order": 0.81, "charge": -0.89, "hydrogen_bonds_accepted": 0, "angle_from_the_leaving_atom": 108}]}, {"point": "saddle 1", "what": "Between the two ends of its descents, Ge6–F10 forms.", "unstable_mode_per_cm": "124i", "that_mode_mostly_changes": ["Ge6–F10"], "free_energy_at_25_C_kJ_per_mol": {"ωB97M-V": 12.9, "PBE0-D3(BJ)": 18.4, "r²SCAN-D4": 4.2, "LC-ωPBE-D3(BJ)": 24.4, "ωB97M-V in C-PCM": -1.4}, "energy_without_thermal_terms_by_ωB97M-V_kJ_per_mol": -78.5, "centre": "Ge6", "centre's_charge": 1.75, "centre's_neighbours": [{"atoms": "Ge6–O5", "group": "O(Ge), which leaves", "length_ang": 1.784, "bond_order": 0.72, "charge": -0.94, "hydrogen_bonds_accepted": 0}, {"atoms": "Ge6–O7", "group": "OH", "length_ang": 1.785, "bond_order": 0.75, "charge": -0.91, "hydrogen_bonds_accepted": 0, "angle_from_the_leaving_atom": 101}, {"atoms": "Ge6–O8", "group": "OH", "length_ang": 1.795, "bond_order": 0.72, "charge": -0.85, "hydrogen_bonds_accepted": 1, "angle_from_the_leaving_atom": 115}, {"atoms": "Ge6–O9", "group": "OH", "length_ang": 1.778, "bond_order": 0.78, "charge": -0.87, "hydrogen_bonds_accepted": 0, "angle_from_the_leaving_atom": 116}, {"atoms": "Ge6–F10", "group": "F", "length_ang": 2.431, "bond_order": 0.15, "charge": -0.69, "hydrogen_bonds_accepted": 2, "angle_from_the_leaving_atom": 84}]}, {"point": "intermediate 1", "what": "an adduct", "molecules": "Ge₂H₆O₇F⁻ + 3 H₂O", "free_energy_at_25_C_kJ_per_mol": {"ωB97M-V": -9.7, "PBE0-D3(BJ)": -6.2, "r²SCAN-D4": -18.7, "LC-ωPBE-D3(BJ)": 0.1, "ωB97M-V in C-PCM": -29.0}, "energy_without_thermal_terms_by_ωB97M-V_kJ_per_mol": -95.0, "centre": "Ge6", "centre's_charge": 1.76, "centre's_neighbours": [{"atoms": "Ge6–O5", "group": "O(Ge), which leaves", "length_ang": 1.863, "bond_order": 0.57, "charge": -0.94, "hydrogen_bonds_accepted": 1}, {"atoms": "Ge6–O7", "group": "OH", "length_ang": 1.815, "bond_order": 0.69, "charge": -0.86, "hydrogen_bonds_accepted": 1, "angle_from_the_leaving_atom": 92}, {"atoms": "Ge6–O8", "group": "OH", "length_ang": 1.802, "bond_order": 0.73, "charge": -0.89, "hydrogen_bonds_accepted": 0, "angle_from_the_leaving_atom": 90}, {"atoms": "Ge6–O9", "group": "OH", "length_ang": 1.815, "bond_order": 0.68, "charge": -0.85, "hydrogen_bonds_accepted": 1, "angle_from_the_leaving_atom": 91}, {"atoms": "Ge6–F10", "group": "F", "length_ang": 1.894, "bond_order": 0.46, "charge": -0.66, "hydrogen_bonds_accepted": 0, "angle_from_the_leaving_atom": 179}]}, {"point": "saddle 2", "what": "Between the two ends of its descents, Ge6–O5 breaks.", "unstable_mode_per_cm": "94i", "that_mode_mostly_changes": ["O5–Ge6"], "free_energy_at_25_C_kJ_per_mol": {"ωB97M-V": 50.2, "PBE0-D3(BJ)": 47.2, "r²SCAN-D4": 34.4, "LC-ωPBE-D3(BJ)": 62.1, "ωB97M-V in C-PCM": 33.3}, "energy_without_thermal_terms_by_ωB97M-V_kJ_per_mol": -43.0, "centre": "Ge6", "centre's_charge": 1.8, "centre's_neighbours": [{"atoms": "Ge6–O5", "group": "O(Ge), which leaves", "length_ang": 2.765, "bond_order": 0.1, "charge": -1.01, "hydrogen_bonds_accepted": 2}, {"atoms": "Ge6–O7", "group": "OH", "length_ang": 1.771, "bond_order": 0.78, "charge": -0.86, "hydrogen_bonds_accepted": 1, "angle_from_the_leaving_atom": 85}, {"atoms": "Ge6–O8", "group": "OH", "length_ang": 1.769, "bond_order": 0.79, "charge": -0.89, "hydrogen_bonds_accepted": 0, "angle_from_the_leaving_atom": 66}, {"atoms": "Ge6–O9", "group": "OH", "length_ang": 1.763, "bond_order": 0.81, "charge": -0.88, "hydrogen_bonds_accepted": 0, "angle_from_the_leaving_atom": 89}, {"atoms": "Ge6–F10", "group": "F", "length_ang": 1.775, "bond_order": 0.6, "charge": -0.6, "hydrogen_bonds_accepted": 0, "angle_from_the_leaving_atom": 166}]}, {"point": "the products' complex", "molecules": "GeH₄O₄F⁻ + GeH₄O₄ + 2 H₂O", "free_energy_at_25_C_kJ_per_mol": {"ωB97M-V": -1.2, "PBE0-D3(BJ)": 1.6, "r²SCAN-D4": -11.4, "LC-ωPBE-D3(BJ)": 8.9, "ωB97M-V in C-PCM": -9.3}, "energy_without_thermal_terms_by_ωB97M-V_kJ_per_mol": -90.5, "centre": "Ge6", "centre's_charge": 1.76, "centre's_neighbours": [{"atoms": "Ge6–O5", "group": "OH(Ge), which leaves", "length_ang": 4.914, "bond_order": 0, "charge": -0.91, "hydrogen_bonds_accepted": 0}, {"atoms": "Ge6–O7", "group": "OH", "length_ang": 1.814, "bond_order": 0.68, "charge": -0.84, "hydrogen_bonds_accepted": 1}, {"atoms": "Ge6–O8", "group": "OH", "length_ang": 1.864, "bond_order": 0.6, "charge": -0.87, "hydrogen_bonds_accepted": 1}, {"atoms": "Ge6–O9", "group": "OH", "length_ang": 1.803, "bond_order": 0.73, "charge": -0.89, "hydrogen_bonds_accepted": 0}, {"atoms": "Ge6–F10", "group": "F", "length_ang": 1.901, "bond_order": 0.44, "charge": -0.63, "hydrogen_bonds_accepted": 1}, {"atoms": "Ge6–O11", "group": "OH", "length_ang": 1.816, "bond_order": 0.68, "charge": -0.84, "hydrogen_bonds_accepted": 1}]}], "barrier": {"at_25_C_kJ_per_mol": {"ωB97M-V": 59.9, "PBE0-D3(BJ)": 53.5, "r²SCAN-D4": 53.1, "LC-ωPBE-D3(BJ)": 62.1, "ωB97M-V in C-PCM": 62.3}, "range_over_the_methods_kJ_per_mol": 9.2, "that_range_as_percent_of_ωB97M-V's_barrier": 15, "by_ωB97M-V_it_runs": "from intermediate 1 to saddle 2", "its_parts_by_ωB97M-V_kJ_per_mol": {"energy_in_a_vacuum": 32.4, "the_continuum": 19.7, "zero_point_energy": 1.0, "thermal_enthalpy": -4.8, "minus_T_times_entropy": 11.6}, "the_same_rise_by_the_structures'_B3LYP-D4_kJ_per_mol": 51.1}, "rates": [{"celsius": 25, "barrier_by_ωB97M-V_kJ_per_mol": 59.9, "log10_of_the_rate_per_second_with_1_mol_per_L_of_etchant": {"ωB97M-V": 2.3, "PBE0-D3(BJ)": 3.4, "r²SCAN-D4": 3.5, "LC-ωPBE-D3(BJ)": 1.9, "ωB97M-V in C-PCM": 1.9}, "log10_of_the_dilute_rate_constant_from_the_separate_reactants_by_ωB97M-V_L_per_mol_s": 4.0}, {"celsius": 80, "barrier_by_ωB97M-V_kJ_per_mol": 64.5, "log10_of_the_rate_per_second_with_1_mol_per_L_of_etchant": {"ωB97M-V": 3.3, "PBE0-D3(BJ)": 3.8, "r²SCAN-D4": 4.8, "LC-ωPBE-D3(BJ)": 1.6, "ωB97M-V in C-PCM": 3.4}}], "another_path": {"mechanism": "associative: the centre takes a new group, and the bond breaks afterwards", "points": ["the reactants' complex", "saddle 1", "intermediate 1", {"point": "saddle 3", "what": "Between the two ends of its descents, H25 moves from O13 to O5.", "unstable_mode_per_cm": "674i", "that_mode_mostly_changes": ["O5–H25", "O13–H25"], "free_energy_at_25_C_kJ_per_mol": {"ωB97M-V": 57.6, "PBE0-D3(BJ)": 53.1, "r²SCAN-D4": 35.0, "LC-ωPBE-D3(BJ)": 65.3, "ωB97M-V in C-PCM": 49.6}, "energy_without_thermal_terms_by_ωB97M-V_kJ_per_mol": -27.6, "centre": "Ge6", "centre's_charge": 1.76, "centre's_neighbours": [{"atoms": "Ge6–O5", "group": "O(Ge), which leaves", "length_ang": 1.915, "bond_order": 0.51, "charge": -0.87, "hydrogen_bonds_accepted": 1}, {"atoms": "Ge6–O7", "group": "OH", "length_ang": 1.805, "bond_order": 0.71, "charge": -0.85, "hydrogen_bonds_accepted": 1, "angle_from_the_leaving_atom": 89}, {"atoms": "Ge6–O8", "group": "OH", "length_ang": 1.793, "bond_order": 0.75, "charge": -0.88, "hydrogen_bonds_accepted": 0, "angle_from_the_leaving_atom": 89}, {"atoms": "Ge6–O9", "group": "OH", "length_ang": 1.821, "bond_order": 0.67, "charge": -0.83, "hydrogen_bonds_accepted": 2, "angle_from_the_leaving_atom": 89}, {"atoms": "Ge6–F10", "group": "F", "length_ang": 1.867, "bond_order": 0.49, "charge": -0.65, "hydrogen_bonds_accepted": 0, "angle_from_the_leaving_atom": 179}], "other_changing_bonds": [{"atoms": "O5–H25", "length_ang": 1.216, "bond_order": 0.41}, {"atoms": "O13–H25", "length_ang": 1.207, "bond_order": 0.42}]}, {"point": "intermediate 2", "what": "an adduct", "molecules": "Ge₂H₆O₇F⁻ + 3 H₂O", "free_energy_at_25_C_kJ_per_mol": {"ωB97M-V": 45.2, "PBE0-D3(BJ)": 45.5, "r²SCAN-D4": 30.0, "LC-ωPBE-D3(BJ)": 55.1, "ωB97M-V in C-PCM": 32.9}, "energy_without_thermal_terms_by_ωB97M-V_kJ_per_mol": -42.2, "centre": "Ge6", "centre's_charge": 1.77, "centre's_neighbours": [{"atoms": "Ge6–O5", "group": "OH(Ge), which leaves", "length_ang": 2.001, "bond_order": 0.41, "charge": -0.81, "hydrogen_bonds_accepted": 0}, {"atoms": "Ge6–O7", "group": "OH", "length_ang": 1.806, "bond_order": 0.7, "charge": -0.85, "hydrogen_bonds_accepted": 1, "angle_from_the_leaving_atom": 86}, {"atoms": "Ge6–O8", "group": "OH", "length_ang": 1.776, "bond_order": 0.78, "charge": -0.9, "hydrogen_bonds_accepted": 0, "angle_from_the_leaving_atom": 93}, {"atoms": "Ge6–O9", "group": "OH", "length_ang": 1.795, "bond_order": 0.74, "charge": -0.88, "hydrogen_bonds_accepted": 0, "angle_from_the_leaving_atom": 86}, {"atoms": "Ge6–F10", "group": "F", "length_ang": 1.847, "bond_order": 0.5, "charge": -0.64, "hydrogen_bonds_accepted": 0, "angle_from_the_leaving_atom": 175}]}, {"point": "saddle 4", "what": "Between the two ends of its descents, Ge6–O5 breaks.", "unstable_mode_per_cm": "46i", "that_mode_mostly_changes": ["O5–Ge6"], "free_energy_at_25_C_kJ_per_mol": {"ωB97M-V": 47.8, "PBE0-D3(BJ)": 44.6, "r²SCAN-D4": 32.9, "LC-ωPBE-D3(BJ)": 57.0, "ωB97M-V in C-PCM": 34.2}, "energy_without_thermal_terms_by_ωB97M-V_kJ_per_mol": -31.7, "centre": "Ge6", "centre's_charge": 1.8, "centre's_neighbours": [{"atoms": "Ge6–O5", "group": "OH(Ge), which leaves", "length_ang": 2.691, "bond_order": 0.1, "charge": -0.84, "hydrogen_bonds_accepted": 0}, {"atoms": "Ge6–O7", "group": "OH", "length_ang": 1.779, "bond_order": 0.76, "charge": -0.88, "hydrogen_bonds_accepted": 0, "angle_from_the_leaving_atom": 72}, {"atoms": "Ge6–O8", "group": "OH", "length_ang": 1.761, "bond_order": 0.8, "charge": -0.9, "hydrogen_bonds_accepted": 0, "angle_from_the_leaving_atom": 84}, {"atoms": "Ge6–O9", "group": "OH", "length_ang": 1.751, "bond_order": 0.84, "charge": -0.91, "hydrogen_bonds_accepted": 0, "angle_from_the_leaving_atom": 86}, {"atoms": "Ge6–F10", "group": "F", "length_ang": 1.78, "bond_order": 0.58, "charge": -0.6, "hydrogen_bonds_accepted": 0, "angle_from_the_leaving_atom": 170}]}, "the products' complex"], "barrier_at_25_C_kJ_per_mol": {"ωB97M-V": 67.2, "PBE0-D3(BJ)": 59.3, "r²SCAN-D4": 53.6, "LC-ωPBE-D3(BJ)": 65.3, "ωB97M-V in C-PCM": 78.5}}, "net_reaction": {"about": "That bond's reaction with the neutral reagent, between separate molecules in the continuum with no explicit water, each at 1 mol/L but for water, which is pure. Against eight measured equilibria, ωB97M-V's net reactions are 28 kJ/mol (109%) too favourable for the four in which HF replaces a borate's OH, and 6 (47%) off on average for the rest. Against the NBS tables (Wagman et al., J. Phys. Chem. Ref. Data 11, Suppl. 2, 1982), ωB97M-V in SMD hydrates a lone HF 14 kJ/mol (43%) too weakly, and a water 4 kJ/mol (16%) too strongly, which by itself makes the side with HF too high.", "smiles": "F + [OH][Ge]([OH])([OH])[O][Ge]([OH])([OH])[OH] >> [OH][Ge]([OH])([OH])[F] + [OH][Ge]([OH])([OH])[OH]", "free_energy_at_25_C_kJ_per_mol": {"ωB97M-V": -29.3, "PBE0-D3(BJ)": -27.7, "r²SCAN-D4": -31.4, "LC-ωPBE-D3(BJ)": -28.6, "CCSD(T)": -25.0, "ωB97M-V in C-PCM": -22.6}, "energy_without_thermal_terms_by_ωB97M-V_kJ_per_mol": -16.0}, "other_saddles_or_held_points": {"about": "These are the structures' own B3LYP-D4 energies, with no thermal terms, above the reactants' complex. None is on the paths above.", "list": [{"between": ["intermediate 1", "an adduct"], "is_a_saddle": true, "energy_kJ_per_mol": 48.7, "changing_bonds_ang": ["Ge–O 2.98"]}, {"between": ["the products' complex", "an adduct"], "is_a_saddle": true, "energy_kJ_per_mol": 58.0, "changing_bonds_ang": ["O–Ge 2.61"]}, {"between": ["an adduct", "an adduct"], "is_a_saddle": true, "energy_kJ_per_mol": 76.7, "changing_bonds_ang": ["O–H 1.30", "O–H 1.37", "O–H 1.13", "O–H 1.10"]}]}, "starts_in_the_search": 10044, "series": ["Ge–OGe(OH)₃, with OH or F on the centre, in which what changes is the number of F groups on the centre", "Ge(OH)₃ bound to a bridge or a halogen, in which what changes is the group that leaves", "M(OH)₃–OM(OH)₃, in which what changes is the element M", "Ge(OH)₃–OGe(OH)₃ with each etchant"], "structures_ang": {"the separate cluster": ["O -1.713 0.677 0.645", "Ge -0.489 -0.357 1.429", "O 0.066 0.239 2.997", "O -1.063 -1.975 1.843", "O 0.837 -0.387 0.258", "Ge 0.955 0.186 -1.424", "O 2.352 1.255 -1.607", "O -0.570 0.955 -1.904", "O 1.410 -1.136 -2.508", "H -2.595 0.633 1.051", "H 0.411 1.146 2.950", "H -1.401 -2.460 1.071", "H 2.268 2.072 -1.087", "H -1.192 0.974 -1.143", "H 0.725 -1.821 -2.571"], "the reactants' complex": ["O 2.733 -2.124 0.073", "Ge 1.611 -0.784 -0.219", "O 2.423 0.658 0.377", "O 1.248 -0.746 -1.962", "O 0.110 -1.093 0.689", "Ge -1.446 -0.216 0.638", "O -1.154 1.432 0.025", "O -2.597 -1.048 -0.403", "O -2.127 -0.205 2.267", "F 0.779 2.308 1.442", "O -0.353 1.375 3.604", "O -0.088 1.516 -2.498", "O -1.178 -2.069 -2.484", "H 2.470 -2.938 -0.387", "H 1.786 1.315 0.805", "H 0.828 0.123 -2.224", "H -0.418 1.864 0.567", "H -2.130 -1.449 -1.186", "H -1.536 0.342 2.855", "H 0.302 0.848 4.087", "H 0.139 1.747 2.819", "H 0.463 2.312 -2.551", "H -0.517 1.557 -1.606", "H -0.281 -1.696 -2.326", "H -1.068 -3.029 -2.403"], "saddle 1": ["O 0.182 0.433 -3.437", "Ge 0.295 0.857 -1.721", "O 0.245 2.621 -1.518", "O 1.843 0.138 -1.230", "O -1.064 0.102 -0.869", "Ge -1.525 0.070 0.854", "O -2.650 -1.315 0.891", "O -0.232 -0.475 1.974", "O -2.617 1.361 1.402", "F -0.082 2.021 1.015", "O -1.201 -3.312 -0.394", "O 1.242 -2.208 0.302", "O 2.494 1.525 1.020", "H -0.673 0.679 -3.828", "H 0.089 2.741 -0.548", "H 2.209 0.620 -0.440", "H -2.225 -2.096 0.461", "H 0.359 0.278 2.143", "H -2.074 2.166 1.476", "H -0.292 -2.972 -0.200", "H -1.228 -4.194 0.006", "H 0.829 -1.682 1.020", "H 1.512 -1.517 -0.341", "H 3.013 2.329 0.865", "H 1.551 1.830 1.098"], "intermediate 1": ["O -2.483 -0.733 1.546", "Ge -0.856 -0.046 1.422", "O 0.085 -0.714 2.778", "O -1.034 1.715 1.575", "O -0.097 -0.467 -0.115", "Ge 1.631 -1.006 -0.553", "O 1.861 -1.829 1.049", "O 0.982 -1.913 -1.968", "O 2.165 0.716 -0.756", "F 3.380 -1.552 -1.031", "O 1.344 2.780 0.805", "O -3.933 0.132 -0.593", "O -1.696 0.319 -2.157", "H -4.275 1.029 -0.461", "H 0.844 -1.207 2.384", "H -0.184 2.167 1.327", "H 2.767 -2.166 1.131", "H 1.720 -2.314 -2.453", "H 3.101 0.744 -1.012", "H 1.953 2.838 1.557", "H 1.685 2.029 0.256", "H -1.661 -0.358 -2.849", "H -3.066 -0.411 0.808", "H -3.177 0.236 -1.227", "H -1.056 0.011 -1.464"], "saddle 2": ["O -2.529 -1.330 -0.394", "Ge -0.794 -1.562 -0.724", "O -0.848 -3.058 -1.708", "O 0.037 -1.964 0.849", "O 0.059 -0.220 -1.371", "Ge 2.367 0.682 -0.145", "O 1.286 1.826 0.668", "O 2.436 0.700 -1.912", "O 2.513 -0.871 0.677", "F 3.962 1.362 0.239", "O -2.621 1.026 1.031", "O -0.337 0.320 2.489", "O -0.907 2.117 -0.875", "H -2.661 -0.495 0.127", "H 0.028 -3.296 -2.051", "H -0.157 -2.854 1.185", "H 0.507 2.078 0.101", "H 1.568 0.287 -2.152", "H 1.644 -1.335 0.778", "H -1.885 0.800 1.649", "H -2.173 1.561 0.340", "H -0.220 -0.554 2.060", "H 0.275 0.897 1.985", "H -0.936 2.687 -1.658", "H -0.613 1.195 -1.189"], "the products' complex": ["O -2.715 0.185 3.463", "Ge -1.650 0.265 2.040", "O -0.042 0.570 2.706", "O -1.751 -1.284 1.183", "O -2.259 1.618 1.065", "Ge 1.775 -0.750 -0.441", "O 1.523 1.046 -0.461", "O 1.870 -0.752 1.420", "O 3.421 -1.466 -0.610", "F 1.661 -0.673 -2.337", "O 0.319 -1.835 -0.448", "O -0.830 -0.109 -3.361", "O -0.937 1.833 -1.301", "H -3.652 0.287 3.228", "H 0.672 0.050 2.231", "H -0.979 -1.454 0.578", "H 1.584 1.398 0.442", "H 1.996 -1.642 1.780", "H 3.631 -1.584 -1.550", "H 0.004 -1.983 -1.353", "H -0.894 2.748 -1.620", "H 0.077 -0.377 -3.109", "H -1.791 1.707 0.193", "H -1.026 0.599 -2.710", "H -0.010 1.603 -1.030"], "saddle 3": ["O -2.497 0.028 1.888", "Ge -0.804 -0.134 1.792", "O -0.126 -1.271 3.004", "O 0.066 1.440 1.928", "O -0.205 -0.801 0.188", "Ge 1.638 -1.083 -0.250", "O 1.813 -2.111 1.223", "O 1.119 -1.772 -1.821", "O 1.923 0.709 -0.096", "F 3.439 -1.339 -0.669", "O 0.322 2.166 -1.826", "O -3.591 0.913 -0.285", "O -1.459 0.190 -1.631", "H -3.205 0.566 0.595", "H 0.670 -1.687 2.602", "H 0.838 1.418 1.324", "H 2.743 -2.356 1.360", "H 1.900 -2.017 -2.342", "H 2.867 0.916 -0.195", "H 0.047 2.982 -1.382", "H 0.938 1.724 -1.193", "H -2.322 0.498 -1.206", "H -4.364 0.358 -0.470", "H -0.907 1.007 -1.799", "H -0.844 -0.345 -0.740"], "intermediate 2": ["O -1.989 -0.898 1.071", "Ge -1.235 -1.163 -0.439", "O -2.093 -0.557 -1.875", "O -0.828 -2.896 -0.645", "O 0.395 -0.288 -0.530", "Ge 1.009 1.333 -1.530", "O 0.080 0.662 -2.925", "O 0.222 2.456 -0.401", "O 2.669 0.735 -1.199", "F 1.628 2.740 -2.555", "O -1.224 1.560 1.743", "O 1.699 -0.760 1.658", "O -0.427 -1.663 3.063", "H -1.577 0.646 1.523", "H -1.442 -0.085 -2.449", "H -0.420 -3.073 -1.508", "H 0.096 1.285 -3.670", "H -0.278 2.030 0.342", "H 3.314 1.358 -1.571", "H -2.006 2.129 1.798", "H -0.449 -2.629 3.132", "H 0.980 -1.106 2.255", "H 0.943 -0.446 0.317", "H -1.071 -1.434 2.323", "H 2.003 0.063 2.070"], "saddle 4": ["O -1.349 -1.995 -0.728", "Ge -1.438 -0.862 0.645", "O -0.169 -0.887 1.806", "O -3.080 -1.258 1.252", "O -1.470 0.837 0.009", "Ge 0.425 2.615 0.707", "O -1.141 3.227 1.288", "O 0.704 2.710 -1.029", "O 1.169 1.300 1.592", "F 1.427 3.987 1.237", "O 0.571 0.523 -2.580", "O 1.293 -1.903 -1.528", "O 2.052 -2.071 1.042", "H -0.433 -2.033 -1.094", "H 1.189 -1.669 1.375", "H -3.304 -0.743 2.044", "H -1.806 2.557 1.045", "H -1.835 0.913 -0.887", "H 0.608 0.443 1.677", "H 0.872 -0.334 -2.191", "H -0.353 0.368 -2.825", "H 1.713 -2.572 -2.090", "H 1.679 -2.015 -0.615", "H 2.056 -2.983 1.368", "H 0.623 1.846 -1.520"]}, "run_times": ["search by a learned potential (OrbMol-v2) plus a model of solvation (25 atoms): 744 s on 32 vCPUs (AMD EPYC).", "convergence of saddles, with the descents to their ends, by B3LYP-D4 in C-PCM water, in PySCF, 7 runs (25 atoms): 478 to 2,101 s each on 16 vCPUs (AMD EPYC).", "relaxation of the lowest candidates by B3LYP-D4 in C-PCM water, in PySCF, 4 runs (25 atoms): 470 to 659 s each on 16 vCPUs (AMD EPYC).", "vibrations by B3LYP-D4 in C-PCM water, in PySCF, 8 runs (25 atoms): 523 to 692 s each on 32 vCPUs (AMD EPYC, Intel Xeon).", "search by a learned potential (OrbMol-v2) plus a model of solvation, 2 runs (10 to 15 atoms): 130 to 170 s each on 16 vCPUs (AMD EPYC, Intel Xeon).", "relaxation of the lowest candidates by B3LYP-D4 in C-PCM water, in PySCF (15 atoms): 366 s on 8 vCPUs (Intel Xeon).", "vibrations by B3LYP-D4 in C-PCM water, in PySCF (15 atoms): 256 s on 16 vCPUs (AMD EPYC).", "relaxation of the lowest candidates by B3LYP-D4 in C-PCM water, in PySCF, 4 runs (2 to 10 atoms): 12 to 149 s each on 4 vCPUs (AMD EPYC, Intel Xeon).", "vibrations by B3LYP-D4 in C-PCM water, in PySCF, 4 runs (2 to 10 atoms): 7 to 126 s each on 4 vCPUs (AMD EPYC, Intel Xeon).", "search by a learned potential (OrbMol-v2) plus a model of solvation, 3 runs (2 to 9 atoms): 11 to 198 s each on 4 vCPUs (AMD EPYC, Intel Xeon).", "def2-TZVPD single points in PySCF, in four functionals in SMD water, and in ωB97M-V also in C-PCM and a vacuum, 8 runs (25 atoms): 569 to 965 s each on 8 vCPUs (AMD EPYC).", "def2-TZVPD single points in PySCF, in four functionals in SMD water, and in ωB97M-V also in C-PCM and a vacuum, 5 runs (2 to 15 atoms): 11 to 336 s each on 4 vCPUs (AMD EPYC, Intel Xeon)."]}